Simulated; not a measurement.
{"formula": "Rb3In2Sb3", "space_group": "Cmcm", "property": "orbital make-up of the electronic states", "method": {"name": "r²SCAN+rVV10, with Löwdin's projections of the states", "program": "our DFT code", "known_error": "In our tests on 61 crystals, our DFT code and VASP agreed within 0.05 eV on a centre and 1 point on a share nine times in ten, but another choice of orbitals often changes a share by 10 to 60% of itself, and typically moves a centre by 0.1 eV, or by 0.3 for an early metal's d and 0.7 for a metal's p."}, "notes": ["Our DFT code projects the states on free atoms' orbitals, made orthogonal by Löwdin's method, and our own script averages over energy, so counts and shares are approximate.", "A shell's centre is the mean energy of the middle 80% of its filled states, over all its element's atoms, and its marks are the means around their 10% and 90% points. Its count includes its share of the bonds, so a formally empty shell has one too.", "Energies are from the valence-band top, and states are counted down to −17 eV. A shell may have gaps between its marks, so its centre is a mean and needn't be a level. Weight in a distant band can pull a mark far out, and the centre too.", "The shares of the highest filled and the lowest empty state are means over any states that are degenerate with them. Those within 0.3 eV can differ, since a flatter band nearby can outweigh that state.", "The rest of the states lies in shells that aren't named, such as most elements' outer s, or in no orbital, as between the atoms. Most metals' empty p shells aren't projected on, so their neighbours' counts and shares take in part of that weight.", "These states are calculated without spin–orbit coupling, which would split In 5p, Rb 4p and Sb 5p."], "caution": "The crystal's structure or ground state is in some doubt; see the notes after the results.", "structure": {"cell": {"a": 4.801, "b": 14.681, "c": 16.613}, "sites": [["Rb", "4c", 0, 0.1466, 0.25], ["Rb", "8f", 0, 0.4418, 0.1094], ["In", "8f", 0, 0.2572, 0.595], ["Sb", "4c", 0, 0.837, 0.25], ["Sb", "8f", 0, 0.1385, 0.0462]], "relaxed_in": "r²SCAN+rVV10", "starting_structure": "a calculated one from the Alexandria database"}, "values": {"filled_shells": {"Rb 4p": {"electrons_per_atom": 6.0, "centre_eV": -12.33, "lower_mark_eV": -12.5, "upper_mark_eV": -12.2}, "In 5s": {"electrons_per_atom": 1.2, "centre_eV": -5.85, "lower_mark_eV": -9.7, "upper_mark_eV": -4.0}, "In 5p": {"electrons_per_atom": 1.9, "centre_eV": null, "lower_mark_eV": null, "upper_mark_eV": -1.4}, "Sb 5s": {"electrons_per_atom": 1.6, "centre_eV": -8.85, "lower_mark_eV": -10.2, "upper_mark_eV": -5.4}, "Sb 5p": {"electrons_per_atom": 3.9, "centre_eV": -1.98, "lower_mark_eV": -4.8, "upper_mark_eV": -0.6}}, "shares_within_0.3_eV_of_the_valence_band_top_percent": {"Sb 5p": 93, "In 5p": 2, "the rest": 5}, "shares_within_0.3_eV_of_the_conduction_band_bottom_percent": {"Sb 5p": 38, "In 5s": 28, "In 5p": 15, "Sb 5s": 5, "the rest": 14}, "shares_of_the_highest_filled_state_percent": {"Sb 5p": 95, "In 5p": 1, "the rest": 3}, "shares_of_the_lowest_empty_state_percent": {"Sb 5p": 26, "Sb 5s": 24, "In 5s": 12, "In 5p": 1, "the rest": 36}}, "ground_state": {"method": "r²SCAN+rVV10", "program": "our DFT code", "energy_above_hull_meV_per_atom": 23, "magnetic_order": "none"}, "notes_on_the_results": {"notes": ["Part of In 5p lies far down, among the s bands, which pull its lower mark down to −9.6 eV, and can pull its centre too, which comes out at −3.71 eV, so neither is given as a value.", "The highest energy at which Rb 4p holds most of the states is −12.10 eV, and the next band begins 1.65 eV above that.", "The remaining notes are on the crystal's structure and ground state.", "In r²SCAN+rVV10, a gap as narrow as this crystal's is often half the real one, or less."]}, "run_times": {"this_property": ["Our DFT code, r²SCAN+rVV10 single point with density of states (16 atoms, 147 k-points, 576-point k-mesh for the density of states): 1.8 min on 16 vCPUs (Intel Xeon)."]}}